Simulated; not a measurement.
{"formula": "RhIrGa2", "space_group": "P4/mmm", "property": "electric field gradients and quadrupole couplings", "method": {"name": "r²SCAN", "program": "dft", "known_error": "These runs use's own PAW data, which differ from the ground state's."}, "notes": ["The gradients are for atoms at rest. Vzz is the tensor's principal value of largest size. A coupling is the size of eQVzz/h, for the isotope's tabulated quadrupole moment Q (Stone, IAEA, INDC(NDS)-0833, 2021).", "Spin–orbit coupling is left out, which can move the gradients at and beside Ir. In our tests it moved some heavy elements' by next to nothing, and Bi's in Bi₂Se₃ by over half."], "caution": "Some of these results are doubtful; see the notes after them.", "values": {"sites": {"Rh": {"Vzz_1e21_V_per_m2": 0.76, "asymmetry": 0.0}, "Ir": {"Vzz_1e21_V_per_m2": -2.08, "asymmetry": 0.0, "Vzz_axis": "along c", "isotope": "191Ir", "quadrupole_coupling_size_MHz": 41.1, "highest_NQR_line_MHz": 20.6}, "Ga": {"Vzz_1e21_V_per_m2": -0.06, "asymmetry": 0.0, "isotope": "69Ga", "quadrupole_coupling_size_MHz": 0.238, "highest_NQR_line_MHz": 0.119}}}, "structure": {"cell": {"a": 3.013, "c": 6.031}, "sites": [["Rh", "1a", 0, 0, 0], ["Ir", "1b", 0, 0, 0.5], ["Ga", "2h", 0.5, 0.5, 0.2462]], "relaxed_in": "r²SCAN", "starting_structure": "a calculated one from the Open Quantum Materials Database"}, "ground_state": {"method": "r²SCAN", "program": "dft", "energy_above_hull_meV_per_atom": 1, "magnetic_order": "none"}, "notes_on_the_results": {"notes": ["By Löwdin's projections in the DFT code, Ir's d orbitals hold 8.13 electrons, and dxy + dx²−y² − (dxz + dyz)/2 − dz² is −0.05, with z along the axis of Vzz. These counts move charge from anions to cations, so they compare only between sites with like neighbours, and to about 0.03 electron. A positive imbalance makes Vzz more positive, but uneven p orbitals, which aren't counted, often outweigh it.", "The gradient at Ir is less sure than the known error says.", "At Rh and Ga, a coarser mesh of k-points may change the gradient by up to a quarter, or by 0.04 × 10²¹ V/m² where it is small."]}, "run_times": {"this_property": ["r²SCAN single point with electric field gradients (4 atoms, 17,576 k-points): 2.4 min on 4 vCPUs (Intel Xeon).", "r²SCAN single point with electric field gradients on a coarser k-mesh as a check (4 atoms, 7,056 k-points): 38 s on 4 vCPUs (Intel Xeon).", "r²SCAN single point (4 atoms, 3,872 k-points): 15 s on 4 vCPUs (AMD EPYC).", "Together these used 13 vCPU-minutes."]}}